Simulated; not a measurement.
{"formula": "SrMg4", "space_group": "I4/m", "property": "optical response and colour of a metal", "method": {"name": "r²SCAN", "program": "dft", "known_error": "In our tests on 21 metals, its reflectance near 633 nm missed the measured one by 4 percentage points in the median, but by 19 to 28 in copper, TiN and AuAl₂, and in an earlier test by 38 in VN."}, "notes": ["The spectrum is that of independent particles, without local fields or spin–orbit coupling. The free electrons' damping isn't calculated, but taken as 0.1 eV. The transitions between bands are smeared by 0.1 eV, and their lifetimes, which would smooth peaks and dips, are left out.", "A reflectance is a flat surface's at normal incidence, and the colour is that of its mirror reflection in daylight. They and ε are means over polarisations. The film is free-standing and has that mean ε, and the sunlight is AM1.5G. The sphere is far smaller than the wavelength, and a value for a range is a mean over photon energy.", "The lowest plasmon is taken as the first energy at which ε₁ rises through zero with an ε₂ under 2, or under 5 if that zero is sharp. The strongest peak of energy loss can lie far higher. Over 8 eV ε₁ often grazes zero, so the plasmon can be many eV wide, and another zero could have counted. Its energy hasn't been tested against measurement."], "values": {"unscreened_plasma_energy_of_free_electrons_eV": 4.83, "least_unscreened_plasma_energy_over_polarisations_eV": 4.61, "polarisation_of_plasmon_and_onset": "none, as they are those of the mean ε", "lowest_plasmon_eV": 9.89, "interband_onset_eV": null, "reflectance_percent": {"450 nm": 77, "550 nm": 80, "633 nm": 81, "650 nm": 81}, "permittivity_at_633_nm": {"ε1": -21, "ε2": 12}, "interband_ε2": {"0.5 eV": 50, "0.75 eV": 62, "1 eV": 66, "1.25 eV": 45, "1.5 eV": 32, "2 eV": 11, "3 eV": 4.4, "5 eV": 1.2}, "plasmonic_quality_−ε1/ε2_at_633_nm": 1.7, "colour_CIELAB": {"L*": 92, "a*": 0, "b*": 2, "C*": 2}, "sunlight_absorbed_by_an_opaque_piece_percent": 22, "daylight_through_a_10_nm_film_percent": 31, "width_of_hyperbolic_range_eV": 0.0, "absorption_of_a_small_sphere_in_water_um2_per_um3": {"400 to 700 nm": 16, "700 to 1350 nm": 2.4}, "mean_interband_ε2_from_800_to_2500_nm": 53}, "structure": {"cell": {"a": 7.23, "c": 5.368}, "sites": [["Sr", "2a", 0, 0, 0], ["Mg", "8h", 0.1971, 0.4697, 0]], "relaxed_in": "r²SCAN", "starting_structure": "a calculated one from the Alexandria database"}, "ground_state": {"method": "r²SCAN", "program": "dft", "energy_above_hull_meV_per_atom": 85, "magnetic_order": "none"}, "notes_on_the_results": {"notes": ["The free electrons' plasma energy is 4.83 eV (4.9 across c and 4.6 along c). With the transitions between bands, the lowest plasmon lies at 9.89 eV, where the mean ε₁ rises through zero and ε₂, with the free electrons' part, is 0.14.", "Up to 8 eV, the mean ε₂ of the transitions between bands has a local peak of 70 at 0.9 eV. It is already over 1 at 0.3 eV, the lowest energy that is looked at, so no onset is given. A clear window, in which it stays under 1 just above the plasmon, is looked for only where the plasmon lies under 5 eV.", "At 633 nm, depending on the polarisation, it reflects 83% across c and 78% along c, a contrast of 5 points.", "Between 0.5 and 5 eV, a small sphere of it in water absorbs with its most prominent peak at 4.89 eV, where its cross-section for each volume is 370 μm² per μm³ and ε is −3.1 + 1.2i for the polarisation that absorbs most. The sphere's plasmon needs ε₁ near −3.5 and a small ε₂.", "From 0.81 eV to 1.00 eV, ε₁ is negative for one polarisation and positive for another. But to count as hyperbolic it has to be larger in size than ε₂ in both, and no such range is 0.05 eV wide. Within that stretch it comes nearest at 0.88 eV, where ε is −13 + 85i across c and 4.0 + 47i along c.", "The remaining notes are on the crystal's structure and ground state.", "Another structure of this formula, in space group P6_3/mmc, lies 33 meV per atom below the crystal."]}, "run_times": {"this_property": ["r²SCAN single point with independent-particle optics (5 atoms, 500 k-points, 250-point k-mesh for the optics, 70 bands, k·p interpolation between the k-points): 43 s on 4 vCPUs (AMD EPYC)."]}}